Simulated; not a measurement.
{"formula": "Fe3RuIr4", "space_group": "Pmma", "property": "Mössbauer parameters", "of": {"nucleus": "99Ru"}, "method": {"name": "r²SCAN", "program": "dft", "known_error": "In our tests its isomer shifts missed 11 measured ones by 0.06 mm/s on average, of a range of 1.9."}, "notes": ["The parameters are for atoms at rest. Velocities are for the γ ray of 89.4 keV. The coupling is eQVzz, for the excited level's tabulated quadrupole moment Q of +231 mb (Stone, IAEA, INDC(NDS)-0833, 2021).", "The hyperfine field rests on the calculated magnetic order, leaves out its orbital and dipolar parts, which can be as large, and isn't given as a value. In our tests on two oxides, with parallel spins, it was 0.9 and 2.9 times the measured one.", "The isomer shift is against Ru metal, from the density at the nucleus by a straight line that is fitted to the measured shifts of 11 sites. Four of those are complex ions, which we calculated in salts of our own choice. We haven't compared this nucleus's calculated couplings with measured ones.", "Spin–orbit coupling is left out, which can move the gradients at and beside Ir. In our tests it moved some heavy elements' by next to nothing, and Bi's in Bi₂Se₃ by over half.", "The gradients are those of the magnetic state, whose order, uneven filling of the orbitals or slight distortion can give a site a gradient or an asymmetry that the structure's symmetry forbids.", "The remaining notes are on the crystal's structure and ground state.", "r²SCAN puts the magnetic metals Cr, Fe and Co too low in energy beside many of their compounds, so one that has been made can seem unstable, most of all where that element is among its competing phases.", "r²SCAN can give a metal moments that are too large, or that the real one lacks, and can choose the wrong order."], "caution": "The crystal's structure or ground state is in some doubt; see the notes after the results.", "values": {"sites": {"Ru": {"isomer_shift_mm_per_s": -0.08, "quadrupole_coupling_mm_per_s": 0.19, "Vzz_1e21_V_per_m2": 2.47, "asymmetry": 0.76, "Vzz_axis": "along b (towards a neighbouring Fe)", "contact_hyperfine_field_T": null}}}, "structure": {"cell": {"a": 8.67, "b": 5.442, "c": 4.555}, "sites": [["Fe", "2a", 0, 0, 0], ["Fe", "2e", 0.25, 0, 0.3592], ["Fe", "2f", 0.25, 0.5, 0.3453], ["Ru", "2b", 0, 0.5, 0], ["Ir", "4h", 0, 0.2486, 0.5], ["Ir", "4k", 0.25, 0.2459, 0.8559]], "relaxed_in": "r²SCAN", "starting_structure": "a calculated one from the Alexandria database"}, "ground_state": {"method": "r²SCAN", "program": "dft", "energy_above_hull_meV_per_atom": 71, "magnetic_order": "antiferromagnetic", "kind_of_order_is_decided_in_this_method": false}, "notes_on_the_results": {"notes": ["At Ru the calculation gives a contact hyperfine field of size 0.7 T.", "By Löwdin's projections, Ru's d orbitals hold 7.28 electrons, and dxy + dx²−y² − (dxz + dyz)/2 − dz² is +0.04, with z along the axis of Vzz. These counts move charge from anions to cations, so they compare only between sites with like neighbours, and to about 0.03 electron. A positive imbalance makes Vzz more positive, but uneven p orbitals, which aren't counted, often outweigh it.", "The remaining notes are on the crystal's structure and ground state.", "The magnetic order is undecided, since the lowest states are too close to rank with confidence."]}, "run_times": {"this_property": ["r²SCAN single point with electric field gradients, 2 runs (32 atoms, spin-polarised): 2.4 min (128 k-points) and 4.6 min (224 k-points) on 16 vCPUs (Intel Xeon).", "r²SCAN single point (32 atoms, 224 k-points, spin-polarised): 3.5 min on 16 vCPUs (Intel Xeon).", "Together these used 2.8 vCPU-hours."]}}